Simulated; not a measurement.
{"formula": "BaCu2Sb2", "space_group": "I4/mmm", "property": "Bader charges", "method": {"name": "r²SCAN, with Bader's analysis of the density", "program": "our DFT code", "known_error": "In our tests on over 100 crystals, our DFT code's and VASP's mean charges of an element differed by 0.01 e in the median, and by about 0.3 e at most, in perchlorates, where our DFT code's match a calculation with all the electrons."}, "notes": ["A Bader charge is not an oxidation state: in a salt it's usually smaller, and in an alloy it also counts how the atoms share the space.", "Our own script averages the atoms' charges, and gives any maximum of the density on a bond between two like atoms of a non-metal or metalloid to those atoms.", "Electrons between the atoms, as in an electride, count as an atom's unless the density has a maximum there.", "The values leave out spin–orbit coupling.", "The remaining notes are on the crystal's structure and ground state.", "A crystal with this formula and space group has been made, but this one began from another, predicted structure, and needn't have the same arrangement of atoms."], "caution": "The crystal's structure or ground state is in some doubt; see the notes after the results.", "values": {"mean_charges_e": {"Ba": 1.29, "Cu": -0.04, "Sb": -0.6}, "mean_basin_volumes_Å3": {"Ba": 26.9, "Cu": 16.6, "Sb": 30.6}}, "structure": {"cell": {"a": 4.619, "c": 11.357}, "sites": [["Ba", "2a", 0, 0, 0], ["Cu", "4d", 0, 0.5, 0.25], ["Sb", "4e", 0, 0, 0.3636]], "relaxed_in": "r²SCAN", "starting_structure": "a calculated one from the Open Quantum Materials Database"}, "ground_state": {"method": "r²SCAN", "program": "our DFT code", "energy_above_hull_meV_per_atom": 36, "magnetic_order": "none"}, "notes_on_the_results": {"notes": ["The remaining notes are on the crystal's structure and ground state.", "The crystal lies 36 meV per atom above another structure of this formula, one built by analogy with a form of BaNi₂As₂, in space group C2/m.", "Another structure of this formula, one from the Materials Project in space group P4/nmm, lies 33 meV per atom below the crystal."]}, "run_times": {"this_property": ["Our DFT code, r²SCAN single point with Bader charges (5 atoms, 864 k-points): 27 s on 4 vCPUs (Intel Xeon)."]}}